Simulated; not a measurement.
{"material": "amorphous Si₆₈Al₂₀Y₁₂ oxide", "family": "silicate glasses and oxynitrides", "design": {"base": "Si", "second": "Y", "second_percent": 12, "third": "Al", "third_percent": 20, "fourth": null, "fourth_percent": 0, "nitrogen": 0}, "nominal_atomic_percent": {"Al": 7.04, "O": 64.79, "Si": 23.94, "Y": 4.23}, "method": "One cell of this glass, which learned potentials quenched from the melt and DFT then relaxed. One cell's values scatter about the glass's. Springs kept the hot anions from pairing. So fast a quench leaves more disorder than a real glass has, and the composition may really crystallise or unmix. VASP then calculated the cells in r²SCAN+rVV10 at one k-point, without spin. A cell counts as relaxed if no force is over 0.15 eV/Å. A learned potential proposes how the ions follow a strain or a field, and directions in which it slides are pinned. That can leave one cell's modulus a fifth too high. The moduli are Voigt's averages, an upper bound. Neighbours are counted within 1.32 times the cation's usual distance to its three nearest anions, and their means are over the cations. The mean bond length averages each kind of bond's median. The formation energy is from the elements' crystals and molecules, whose runs had their own cutoff and k-meshes, with no correction. The electrons' responses are plain r²SCAN's. The spectrum is of independent electrons on a finer mesh, with the empty bands raised by HSE06's shift. Tauc's line is fitted where α is 30,000 to 200,000 per cm, and no gap is given where it ends well below the cells' lowest transitions. The index is at 633 nm, from ε∞ in a finite field, with that spectrum's dispersion.", "check_against_measurements": {"summary": "Against measurements on dense films and bulk glasses of oxides and oxynitrides, this method's mean error, and its root-mean-square error in a change, were: density 1% low and 5% (45 cases); Young's modulus 18% low and 21% (29 cases); index 1% high and 3% (34 cases); dielectric constant κ 3% low and 37% (76 cases); Tauc gap 13% low and 23% (31 cases, and 1 with no value). Over amorphous materials of all sorts, they were 1% high and 2% for 50 bond lengths, and 1% high and 13% for 53 coordination numbers. No formation energy or thermal conductivity was compared.", "properties": {"density": {"bar": "met", "least_change_taken_as_resolved": "12%"}, "Young's modulus": {"bar": "missed, with an error in a change of 21% (23% among films), against a bar of 11% and 64% for predicting no change", "least_change_taken_as_resolved": "26%"}, "refractive index": {"bar": "missed, with an error in a change of 4.1% among films, against a bar of 3.5% and 19% for predicting no change", "least_change_taken_as_resolved": "7%"}, "dielectric constant κ": {"bar": "missed, with an error in a change of 37% (45% among films), against a bar of 15% and 90% for predicting no change", "least_change_taken_as_resolved": "57%"}, "Tauc gap": {"bar": "missed, with an error in a change of 23%, against a bar of 9% and 39% for predicting no change", "least_change_taken_as_resolved": "26%"}, "mean bond length": {"bar": "missed, with an error in a change of 2.7% among films, against a bar of 2% and 22% for predicting no change", "least_change_taken_as_resolved": "4%"}, "mean coordination number": {"bar": "missed, with an error in a change of 13% (15% among films), against a bar of 10% and 69% for predicting no change", "least_change_taken_as_resolved": "17%"}}}, "atoms_in_the_cell": {"Al": 7, "O": 66, "Si": 24, "Y": 5}, "density_g_per_cm3": 2.789, "youngs_modulus_gpa": 83.189, "mean_coordination": 4.333, "mean_bond_length_angstrom": 1.79, "formation_energy_ev_per_atom": -3.131, "static_dielectric_constant": 5.829, "refractive_index": 1.571, "tauc_gap_ev": 6.413, "bulk_modulus_gpa": 57.248, "shear_modulus_gpa": 33.069, "electronic_dielectric_constant": 2.435, "hse06_gap_between_levels_at_gamma_ev": 5.587, "failures": [], "structure_from_the_learned_potential": {"cubic_cell_side_angstrom": 11.239, "positions_angstrom": {"Al": [[9.333, 0.338, 2.475], [8.859, 3.553, 10.274], [4.868, 9.183, 10.235], [4.769, 9.923, 4.948], [4.957, 3.845, 10.883], [0.692, 6.41, 7.123], [8.899, 9.589, 6.863]], "O": [[1.977, 10.484, 1.846], [1.867, 6.964, 0.281], [6.714, 4.195, 7.591], [1.035, 8.177, 7.214], [10.844, 0.573, 1.506], [0.092, 2.117, 7.993], [1.984, 2.469, 10.44], [9.969, 7.59, 8.21], [0.476, 4.65, 0.343], [2.88, 0.525, 3.875], [8.94, 8.14, 2.137], [6.408, 9.561, 11.156], [9.954, 8.925, 5.684], [8.684, 3.991, 0.761], [7.206, 3.694, 2.965], [0.866, 10.349, 5.063], [4.99, 6.256, 8.045], [9.751, 10.731, 3.876], [7.522, 8.529, 6.79], [8.441, 10.969, 10.198], [2.329, 4.094, 4.777], [6.304, 0.949, 0.041], [0.35, 5.958, 8.872], [5.394, 2.96, 9.45], [1.137, 0.001, 10.701], [4.489, 0.275, 1.803], [3.913, 5.085, 10.283], [9.209, 2.069, 2.914], [2.325, 0.814, 8.441], [9.406, 4.84, 9.227], [6.512, 6.155, 5.952], [11.052, 9.323, 0.917], [7.971, 2.518, 9.142], [5.122, 8.33, 5.666], [7.489, 1.803, 4.925], [9.336, 6.291, 4.079], [7.521, 6.136, 2.093], [5.395, 7.36, 10.393], [8.039, 10.918, 1.566], [6.285, 4.747, 0.437], [9.02, 3.873, 4.927], [4.104, 9.563, 3.38], [4.652, 9.359, 8.551], [11.007, 6.707, 1.678], [4.444, 4.424, 6.267], [3.259, 9.102, 10.966], [6.308, 1.604, 7.283], [2.341, 5.947, 6.697], [3.299, 10.269, 5.956], [0.834, 8.692, 9.699], [6.085, 10.938, 5.371], [8.336, 0.058, 6.85], [1.44, 2.784, 2.537], [11.162, 4.455, 3.651], [2.211, 3.427, 7.419], [3.818, 0.523, 10.572], [10.253, 2.501, 10.465], [7.219, 7.866, 4.158], [4.476, 2.703, 0.817], [1.988, 5.394, 2.431], [2.978, 7.242, 9.212], [10.307, 10.05, 8.076], [10.858, 5.521, 6.093], [11.23, 8.575, 3.437], [1.752, 1.334, 5.969], [9.217, 7.02, 10.554]], "Si": [[10.744, 9.677, 4.536], [1.078, 5.893, 1.176], [7.347, 10.949, 0.119], [5.672, 5.224, 6.955], [10.129, 5.047, 4.761], [2.177, 8.075, 10.415], [4.762, 1.175, 0.507], [6.653, 7.757, 5.708], [8.27, 7.093, 3.237], [7.031, 0.753, 6.093], [2.188, 11.223, 5.22], [9.988, 6.344, 9.305], [8.219, 2.843, 3.961], [2.34, 0.962, 10.075], [4.366, 6.403, 9.553], [7.381, 4.526, 1.588], [6.535, 2.771, 8.376], [10.612, 8.216, 2.009], [1.588, 1.87, 7.448], [11.197, 8.72, 8.322], [1.534, 4.12, 3.373], [3.353, 10.785, 2.658], [0.676, 10.723, 0.934], [2.827, 4.462, 6.261]], "Y": [[10.86, 2.844, 1.435], [7.395, 7.522, 0.201], [3.47, 8.369, 7.221], [0.642, 3.797, 9.514], [9.6, 0.865, 8.857]]}}, "structure_relaxed_by_dft": {"cubic_cell_side_angstrom": 11.206, "positions_angstrom": {"Al": [[9.296, 0.335, 2.478], [8.826, 3.552, 10.258], [4.864, 9.165, 10.183], [4.752, 9.862, 4.914], [4.918, 3.835, 10.87], [0.707, 6.395, 7.103], [8.87, 9.567, 6.861]], "O": [[1.965, 10.415, 1.812], [1.862, 6.964, 0.284], [6.716, 4.157, 7.582], [1.025, 8.162, 7.187], [10.805, 0.564, 1.513], [0.099, 2.115, 7.947], [1.993, 2.476, 10.404], [9.917, 7.598, 8.21], [0.481, 4.641, 0.342], [2.869, 0.492, 3.82], [8.906, 8.131, 2.137], [6.396, 9.533, 11.099], [9.916, 8.874, 5.684], [8.668, 3.988, 0.781], [7.167, 3.682, 2.969], [0.825, 10.359, 5.071], [4.98, 6.206, 8.028], [9.677, 10.689, 3.884], [7.497, 8.5, 6.816], [8.448, 10.931, 10.165], [2.336, 4.091, 4.764], [6.301, 0.951, 0.021], [0.344, 5.954, 8.848], [5.331, 2.96, 9.424], [1.126, 0.011, 10.651], [4.491, 0.223, 1.769], [3.87, 5.075, 10.282], [9.175, 2.06, 2.915], [2.323, 0.809, 8.4], [9.363, 4.831, 9.199], [6.531, 6.126, 5.945], [11.002, 9.288, 0.881], [7.924, 2.499, 9.158], [5.103, 8.281, 5.654], [7.432, 1.812, 4.929], [9.314, 6.271, 4.065], [7.485, 6.124, 2.11], [5.371, 7.339, 10.354], [8.008, 10.886, 1.566], [6.269, 4.74, 0.425], [9.004, 3.852, 4.922], [4.092, 9.483, 3.348], [4.641, 9.331, 8.502], [10.97, 6.687, 1.685], [4.46, 4.399, 6.229], [3.267, 9.086, 10.93], [6.257, 1.571, 7.288], [2.361, 5.949, 6.681], [3.28, 10.221, 5.907], [0.841, 8.691, 9.668], [6.05, 10.892, 5.349], [8.308, 0.064, 6.825], [1.462, 2.78, 2.511], [11.14, 4.441, 3.629], [2.217, 3.436, 7.4], [3.813, 0.524, 10.528], [10.226, 2.504, 10.432], [7.212, 7.876, 4.17], [4.474, 2.685, 0.847], [2.003, 5.398, 2.424], [2.96, 7.218, 9.176], [10.284, 10.051, 8.041], [10.844, 5.503, 6.08], [11.205, 8.578, 3.416], [1.802, 1.357, 5.924], [9.188, 6.986, 10.557]], "Si": [[10.692, 9.648, 4.536], [1.079, 5.887, 1.174], [7.34, 10.913, 0.108], [5.683, 5.19, 6.938], [10.109, 5.03, 4.747], [2.176, 8.066, 10.381], [4.76, 1.163, 0.5], [6.642, 7.733, 5.715], [8.242, 7.087, 3.241], [6.989, 0.742, 6.084], [2.179, 11.191, 5.181], [9.948, 6.337, 9.283], [8.182, 2.832, 3.961], [2.336, 0.966, 10.034], [4.342, 6.373, 9.525], [7.353, 4.519, 1.596], [6.497, 2.741, 8.377], [10.573, 8.198, 1.995], [1.599, 1.876, 7.406], [11.161, 8.717, 8.299], [1.553, 4.114, 3.356], [3.346, 10.704, 2.616], [0.66, 10.686, 0.913], [2.843, 4.462, 6.243]], "Y": [[10.832, 2.835, 1.44], [7.348, 7.482, 0.2], [3.446, 8.338, 7.188], [0.641, 3.795, 9.489], [9.58, 0.887, 8.825]]}}, "run_times": ["melt and quench on the learned potential PET-MAD-S 1.6 (with VASP's single points, to correct its pressure), 6 runs (97 to 102 atoms): 3,140 to 19,658 s each on 4 vCPUs (AMD EPYC, Intel Xeon).", "r²SCAN+rVV10 relaxation in VASP, 6 runs (97 to 102 atoms): 195 to 531 s each on 16 vCPUs (AMD EPYC, Intel Xeon).", "r²SCAN response to a field in VASP, 4 runs (97 to 102 atoms): 949 to 2,365 s each on 16 vCPUs (AMD EPYC, Intel Xeon).", "r²SCAN response to a field in VASP (again, by damped steps, as the Born charges had missed their sum rule) (102 atoms): 1,784 s on 16 vCPUs (AMD EPYC).", "r²SCAN+rVV10 force constants in VASP, 4 runs (97 to 102 atoms): 509 to 728 s each on 16 vCPUs (AMD EPYC, Intel Xeon).", "r²SCAN+rVV10 elastic constants in VASP, 6 runs (97 to 102 atoms): 767 to 1,150 s each on 16 vCPUs (AMD EPYC, Intel Xeon).", "HSE06 levels in VASP, 4 runs (97 to 102 atoms): 139 to 271 s each on 16 vCPUs (AMD EPYC).", "r²SCAN optical spectrum in VASP, 4 runs (97 to 102 atoms): 556 to 902 s each on 16 vCPUs (AMD EPYC)."]}